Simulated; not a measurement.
{"formula": "SrLa2InN", "space_group": "P4/mmm", "property": "Bader charges", "method": {"name": "r²SCAN+rVV10, with Bader's analysis of the density", "program": "our DFT code", "known_error": "In our tests on over 100 crystals, our DFT code's and VASP's mean charges of an element differed by 0.01 e in the median, and by about 0.3 e at most, in perchlorates, where our DFT code's match a calculation with all the electrons."}, "notes": ["A Bader charge is not an oxidation state: in a salt it's usually smaller, and in an alloy it also counts how the atoms share the space.", "Our own script averages the atoms' charges, and gives any maximum of the density on a bond between two like atoms of a non-metal or metalloid to those atoms.", "Electrons between the atoms, as in an electride, count as an atom's unless the density has a maximum there."], "structure": {"cell": {"a": 5.116, "c": 5.222}, "sites": [["Sr", "1a", 0, 0, 0], ["La", "2e", 0, 0.5, 0.5], ["In", "1c", 0.5, 0.5, 0], ["N", "1b", 0, 0, 0.5]], "relaxed_in": "r²SCAN+rVV10", "starting_structure": "a calculated one from the Alexandria database"}, "values": {"mean_charges_e": {"Sr": 1.28, "La": 1.34, "In": -2.09, "N": -1.87}, "mean_basin_volumes_Å3": {"Sr": 19.8, "La": 25.8, "In": 48.7, "N": 16.7}}, "ground_state": {"method": "r²SCAN+rVV10", "program": "our DFT code", "energy_above_hull_meV_per_atom": 23, "magnetic_order": "none"}, "run_times": {"this_property": ["Our DFT code, r²SCAN+rVV10 single point with Bader charges (5 atoms, 640 k-points): 15 s on 4 vCPUs (AMD EPYC)."]}}